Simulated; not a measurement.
{"formula": "C14H16FeN2O6", "space_group": "P2_1/c", "property": "orbital make-up of the electronic states", "method": {"name": "r²SCAN+rVV10, with Löwdin's projections of the states", "program": "our DFT code", "known_error": "In our tests on 61 crystals, our DFT code and VASP agreed within 0.05 eV on a centre and 1 point on a share nine times in ten, but another choice of orbitals often changes a share by 10 to 60% of itself, and typically moves a centre by 0.1 eV, or by 0.3 for an early metal's d and 0.7 for a metal's p."}, "notes": ["Our DFT code projects the states on free atoms' orbitals, made orthogonal by Löwdin's method, and our own script averages over energy, so counts and shares are approximate.", "A shell's centre is the mean energy of the middle 80% of its filled states, over all its element's atoms, and its marks are the means around their 10% and 90% points. Its count includes its share of the bonds, so a formally empty shell has one too.", "Energies are from the valence-band top, and states are counted down to −12 eV. A shell may have gaps between its marks, so its centre is a mean and needn't be a level. Weight in a distant band can pull a mark far out, and the centre too.", "The shares of the highest filled and the lowest empty state are means over any states that are degenerate with them. Those within 0.3 eV can differ, since a flatter band nearby can outweigh that state.", "The rest of the states lies in shells that aren't named, such as most elements' outer s, or in no orbital, as between the atoms. Most metals' empty p shells aren't projected on, so their neighbours' counts and shares take in part of that weight.", "The remaining notes are on the crystal's structure and ground state.", "Without a U, the gap in r²SCAN+rVV10 of a compound with moments on an open d shell can be several times too narrow.", "r²SCAN+rVV10 can choose the wrong magnetic order, or give one to a crystal that really has none."], "caution": "Some of these results are doubtful; see the notes after them.", "values": {"filled_shells": {"N 2p": {"electrons_per_atom": 3.2, "centre_eV": -6.03, "lower_mark_eV": -9.3, "upper_mark_eV": -3.5}, "H 1s": {"electrons_per_atom": 0.6, "centre_eV": -7.88, "lower_mark_eV": -10.7, "upper_mark_eV": -5.1}, "Fe 3d": {"electrons_per_atom": 6.1, "centre_eV": -3.33, "lower_mark_eV": -6.4, "upper_mark_eV": -0.4}, "C 2p": {"electrons_per_atom": 2.4, "centre_eV": -6.81, "lower_mark_eV": -9.7, "upper_mark_eV": -3.5}, "O 2p": {"electrons_per_atom": 4.8, "centre_eV": -6.04, "lower_mark_eV": -10.2, "upper_mark_eV": -3.3}}, "shares_within_0.3_eV_of_the_valence_band_top_percent": {"Fe 3d": 81, "C 2p": 14, "O 2p": 2, "N 2p": 1, "the rest": 1}, "shares_within_0.3_eV_of_the_conduction_band_bottom_percent": {"Fe 3d": 50, "C 2p": 31, "N 2p": 12, "O 2p": 2, "H 1s": 2, "the rest": 4}, "shares_of_the_highest_filled_state_percent": {"Fe 3d": 84, "C 2p": 11, "O 2p": 3, "the rest": 1}, "shares_of_the_lowest_empty_state_percent": {"Fe 3d": 69, "C 2p": 17, "N 2p": 4, "O 2p": 3, "H 1s": 3, "the rest": 4}, "other_spins_edge_below_the_valence_band_top_eV": 1.19, "other_spins_edge_above_the_conduction_band_bottom_eV": 0.17, "top_and_bottom_have_opposite_spins": false}, "structure": {"cell": {"a": 9.113, "b": 8.41, "c": 11.056, "beta": 124.83}, "sites": [["N", "4e", 0.2579, 0.0696, 0.0554], ["H", "4e", 0.0183, 0.1542, 0.2004], ["H", "4e", 0.0899, 0.5151, 0.7872], ["H", "4e", 0.1504, 0.1779, 0.8548], ["H", "4e", 0.1754, 0.0441, 0.64], ["H", "4e", 0.2792, 0.7044, 0.3438], ["H", "4e", 0.3014, 0.0426, 0.5648], ["H", "4e", 0.3898, 0.5335, 0.7611], ["H", "4e", 0.4413, 0.2283, 0.4113], ["Fe", "2a", 0, 0, 0], ["C", "4e", 0.1456, 0.6676, 0.0241], ["C", "4e", 0.2615, 0.5298, 0.1231], ["C", "4e", 0.2735, 0.153, 0.9602], ["C", "4e", 0.4085, 0.6668, 0.3714], ["C", "4e", 0.408, 0.0346, 0.1873], ["C", "4e", 0.4223, 0.5797, 0.2707], ["C", "4e", 0.437, 0.2045, -0.0071], ["O", "4e", 0.0895, 0.0583, 0.2172], ["O", "4e", 0.0962, 0.6672, 0.8914], ["O", "4e", 0.1028, 0.7277, 0.5797]], "relaxed_in": "r²SCAN+rVV10", "starting_structure": "a measured one from the Crystallography Open Database"}, "ground_state": {"method": "r²SCAN+rVV10", "program": "our DFT code", "energy_above_hull_meV_per_atom": 154, "magnetic_order": "ferromagnetic", "kind_of_order_is_decided_in_this_method": false}, "notes_on_the_results": {"notes": ["What a shell has below the lowest energy that is counted, as in the 2s bands of N, O and F, is left out, so its count can be short. That limit may run through a band here, so the marks and centres of H 1s and O 2p may depend on it.", "The remaining notes are on the crystal's structure and ground state.", "The magnetic order is undecided, since the lowest states are too close to rank with confidence.", "The gap depends on the order: in r²SCAN+rVV10 and on the same k-points, another state, with opposed spins and no net moment, has a gap that is 0.09 eV wider."]}, "run_times": {"this_property": ["Our DFT code, r²SCAN+rVV10 single point with density of states (78 atoms, 3×3×3 k-mesh, 294-point k-mesh for the density of states, spin-polarised): 5.8 min on 16 vCPUs (AMD EPYC)."]}}